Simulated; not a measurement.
{"formula": "HgAl2S4", "space_group": "I-4", "property": "lattice thermal conductivity", "of": {"temperature_K": 600}, "method": {"name": "the phonons' Boltzmann equation with three-phonon, four-phonon and isotope scattering, and wave-like tunnelling between branches, on forces from r²SCAN", "program": "The DFT code, phono3py 4.13 and FourPhonon 1.3, with our own scripts for the force constants", "known_error": "In our test of r²SCAN near 300 K on 7 crystals with such strongly damped phonons, it was typically a factor of 1.4 from the measured value, and mostly too low."}, "notes": ["The conductivity is a mean over directions, for the perfect lattice as it is at 0 K, whether or not that survives to this temperature.", "The force constants were fitted to the forces in 206 randomly displaced supercells, with Born charges found by perturbation theory with r²SCAN.", "The strongest bonds set the cubic forces' share, which says little of a loosely held atom.", "The carriers' medians are weighted by the heat that each mode carries, and that of the free path needn't be the product of the other two. These medians follow whichever modes still carry the heat, so more scattering can raise them.", "Branches are counted from the lowest at each wavevector.", "The phonons' mesh has 1,694 wavevectors, and a listed mode's share of the heat is that of all its equivalent wavevectors together. The modes nearest Γ also stand for the longer waves that the mesh misses, so their shares, and those of the lowest frequencies, depend on the mesh. The four-phonon rates are sampled at random, so the lifetime and share of a mode that is scattered mostly that way can be far off.", "Tunnelling between branches is in the conductivity, and is left out of the shares of the heat and of the medians.", "An element's sites are numbered in the order in which the structure lists them.", "Wavevectors q are in the reciprocal axes of the conventional cell.", "The values leave out spin–orbit coupling.", "The remaining notes are on the crystal's structure and ground state.", "The gap in r²SCAN is typically 20 to 30% too narrow, by our tests."], "caution": "Some of these results are doubtful; see the notes after them.", "values": {"conductivity_W_per_m_K": 1.2, "conductivity_by_axis_W_per_m_K": {"a": 1.1, "b": 1.1, "c": 1.3}, "isotopically_pure_conductivity_W_per_m_K": 1.2, "conductivity_in_100_nm_grains_W_per_m_K": 0.93, "conductivity_by_axis_within_one_100_nm_grain_W_per_m_K": {"a": 0.87, "b": 0.87, "c": 1.0}, "frequency_below_which_heat_is_carried_in_100_nm_grains_cm-1": {"50%": 82, "90%": 163}, "percent_of_heat_by_the_lowest_three_branches_in_100_nm_grains": 48, "lattice_thermal_diffusivity_mm2_per_s": 0.68, "isochoric_heat_capacity_MJ_per_m3_K": 1.75, "heat_carriers": {"median_free_path_nm": 12, "median_speed_km_per_s": 2.0, "median_lifetime_ps": 6.6, "percent_of_heat_capacity_that_carries_half_the_heat": 0.76}, "frequency_below_which_heat_is_carried_cm-1": {"50%": 32, "90%": 151}, "percent_of_heat_by_frequency_cm-1": {"0 to 25": 37, "25 to 50": 22, "50 to 75": 2, "75 to 100": 11, "100 to 125": 14, "125 to 150": 4, "150 to 175": 3, "175 to 200": 1, "200 to 225": 0, "225 to 250": 1, "over 250": 5}, "percent_of_heat_by_branch": {"1": 20, "2": 19, "3": 21, "4": 7, "5": 8, "6": 12, "7 to 21": 13}, "modes_that_carry_the_most_heat": [{"branch": 3, "at": "q = (1/11, 0, 0)", "equivalent_wavevectors": 4, "frequency_cm-1": 21, "speed_km_per_s": 3.7, "lifetime_ps": 34, "percent_of_heat": 5.7}, {"branch": 1, "at": "q = (1/11, 0, 0)", "equivalent_wavevectors": 4, "frequency_cm-1": 13, "speed_km_per_s": 2.4, "lifetime_ps": 68, "percent_of_heat": 4.9}, {"branch": 3, "at": "q = (0, 0, 1/7)", "equivalent_wavevectors": 2, "frequency_cm-1": 18, "speed_km_per_s": 3.6, "lifetime_ps": 66, "percent_of_heat": 4.3}, {"branch": 2, "at": "q = (1/11, 0, 0)", "equivalent_wavevectors": 4, "frequency_cm-1": 14, "speed_km_per_s": 2.5, "lifetime_ps": 54, "percent_of_heat": 3.9}, {"branch": 3, "at": "q = (1/11, 0, 1/7)", "equivalent_wavevectors": 8, "frequency_cm-1": 29, "speed_km_per_s": 3.4, "lifetime_ps": 16, "percent_of_heat": 3.6}, {"branch": 1, "at": "q = (1/11, 0, 1/7)", "equivalent_wavevectors": 8, "frequency_cm-1": 13, "speed_km_per_s": 1.8, "lifetime_ps": 43, "percent_of_heat": 2.6}, {"branch": 2, "at": "q = (1/11, 0, 1/7)", "equivalent_wavevectors": 8, "frequency_cm-1": 20, "speed_km_per_s": 2.5, "lifetime_ps": 20, "percent_of_heat": 2.6}, {"branch": 3, "at": "q = (1/11, 1/11, 0)", "equivalent_wavevectors": 4, "frequency_cm-1": 31, "speed_km_per_s": 3.6, "lifetime_ps": 19, "percent_of_heat": 2.4}], "heat_capacity_weighted_anharmonic_linewidth_percent_of_frequency": 5.1, "cubic_forces_at_classical_thermal_displacements_percent_of_harmonic": 26, "four_phonon_percent_of_heat_carrying_phonons_scattering": 31, "tunnelling_percent_of_conductivity": 15}, "structure": {"cell": {"a": 5.581, "c": 10.233}, "sites": [["Hg", "2a", 0, 0, 0], ["Al", "2b", 0, 0, 0.5], ["Al", "2c", 0, 0.5, 0.25], ["S", "8g", 0.2331, 0.2199, 0.6352]], "relaxed_in": "r²SCAN", "starting_structure": "a measured one from the Crystallography Open Database"}, "ground_state": {"method": "r²SCAN", "program": "dft", "energy_above_hull_meV_per_atom": 0, "magnetic_order": "none"}, "notes_on_the_results": {"notes": ["The conductivity would be 47% higher without four-phonon scattering, and 1% lower in the relaxation-time approximation.", "Our own correction for the longest sound waves, which phono3py's mesh samples poorly, gives 12% of the conductivity.", "The grains' walls are taken to scatter every phonon. The conductivity in grains includes 0.18 W/(m K) of tunnelling, which was calculated again with the walls' scattering added to the modes' widths. The values by axis within one grain include tunnelling.", "Tunnelling isn't calculated again for the mean values without four-phonon scattering and with one isotope of each element, but is held at 0.18 W/(m K).", "By the fitted force constants, the lowest optical mode at Γ is 62 cm⁻¹, moving the atoms mostly along c, with 44% of its kinetic energy on Hg, 33% on S and 23% on Al (18% on Al1); and the lowest mode of the waves that double the cell, at q = (1/2, 0, 1/2), is 34 cm⁻¹, moving the atoms mostly along c, with 87% of its kinetic energy on Hg. Under 40 cm⁻¹ the fit can be off by tens of cm⁻¹, and can hide a weak instability. A mode can be low because its atoms are heavy, so these shares needn't show which atom is held most loosely.", "At 600 K its phonons are strongly damped. Heat then also shifts their frequencies, which is left out, and can change the value by a third or more.", "A separate calculation of its harmonic spectrum, by frozen waves, found no imaginary mode at its own wavevectors."]}, "run_times": {"this_property": ["Drawing of randomly displaced supercells: 1 s on 4 vCPUs (Intel Xeon).", "r²SCAN single point, 203 runs: from 6 s (21 atoms, 12 k-points) to 45 s (35 atoms, 12 k-points) on 4 vCPUs, summing to 40 min.", "r²SCAN single point, 7 runs (35 atoms, 12 k-points): 4 to 15 s each on 16 vCPUs (AMD EPYC), summing to 51 s.", "r²SCAN DFPT permittivity and Born charges with their ground state (7 atoms, 5×5×5 k-mesh, further k-points of its own for the field's response): 17 s on 4 vCPUs (AMD EPYC 9R45).", "phono3py and FourPhonon, phonon Boltzmann transport with three-phonon scattering and randomly sampled four-phonon processes, after a fit of force constants to given forces (7 atoms, 1,694 three-phonon q-points): 4.6 min on 16 vCPUs (AMD EPYC).", "Together these used 4.1 vCPU-hours."]}}